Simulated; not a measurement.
{"formula": "Ca3Pt", "space_group": "Pnma", "property": "optical response and colour of a metal", "method": {"name": "r²SCAN", "program": "dft", "known_error": "In our tests on 21 metals, its reflectance near 633 nm missed the measured one by 4 percentage points in the median, but by 19 to 28 in copper, TiN and AuAl₂, and in an earlier test by 38 in VN."}, "notes": ["The spectrum is that of independent particles, without local fields or spin–orbit coupling. The free electrons' damping isn't calculated, but taken as 0.1 eV. The transitions between bands are smeared by 0.1 eV, and their lifetimes, which would smooth peaks and dips, are left out.", "A reflectance is a flat surface's at normal incidence, and the colour is that of its mirror reflection in daylight. They and ε are means over polarisations. The film is free-standing and has that mean ε, and the sunlight is AM1.5G. The sphere is far smaller than the wavelength, and a value for a range is a mean over photon energy.", "The lowest plasmon is taken as the first energy at which ε₁ rises through zero with an ε₂ under 2, or under 5 if that zero is sharp. The strongest peak of energy loss can lie far higher. Over 8 eV ε₁ often grazes zero, so the plasmon can be many eV wide, and another zero could have counted. Its energy hasn't been tested against measurement."], "structure": {"cell": {"a": 7.723, "b": 9.502, "c": 6.616}, "sites": [["Ca", "4c", 0.0421, 0.25, 0.1448], ["Ca", "8d", 0.1673, 0.0666, 0.6639], ["Pt", "4c", 0.3745, 0.25, 0.9567]], "relaxed_in": "r²SCAN", "starting_structure": "a calculated one from the Alexandria database"}, "values": {"unscreened_plasma_energy_of_free_electrons_eV": 2.68, "least_unscreened_plasma_energy_over_polarisations_eV": 2.25, "polarisation_of_plasmon_and_onset": "along c", "lowest_plasmon_eV": 9.72, "interband_onset_eV": null, "reflectance_percent": {"450 nm": 48, "550 nm": 62, "633 nm": 63, "650 nm": 63}, "permittivity_at_633_nm": {"ε1": -7.7, "ε2": 9.8}, "interband_ε2": {"0.5 eV": 71, "0.75 eV": 37, "1 eV": 27, "1.25 eV": 17, "1.5 eV": 15, "2 eV": 9.2, "3 eV": 3.5, "5 eV": 3.7}, "plasmonic_quality_−ε1/ε2_at_633_nm": 0.79, "colour_CIELAB": {"L*": 82, "a*": -4, "b*": 13, "C*": 13}, "sunlight_absorbed_by_an_opaque_piece_percent": 39, "daylight_through_a_10_nm_film_percent": 48, "width_of_hyperbolic_range_eV": 0.0, "absorption_of_a_small_sphere_in_water_um2_per_um3": {"400 to 700 nm": 45, "700 to 1350 nm": 7.7}, "mean_interband_ε2_from_800_to_2500_nm": 29}, "ground_state": {"method": "r²SCAN", "program": "dft", "energy_above_hull_meV_per_atom": 5, "magnetic_order": "none"}, "notes_on_the_results": {"notes": ["The free electrons' plasma energy is 2.68 eV (2.8 along a, 2.2 along b and 3.0 along c). The plasmon is given for light polarised along c, where the crystal conducts best. That polarisation's ε₁ first rises through zero at 3.16 eV, but with an ε₂ of 3.2 that is too damped to count as a plasmon. With such a loss a zero counts only if its width is under a fifth of its energy, and this one's width is 1.07 eV. The lowest zero that is sharp, or has little loss, is the plasmon at 9.72 eV.", "Up to 8 eV, the mean ε₂ of the transitions between bands has a local peak of 4.9 at 3.5 eV. For light polarised along c, the ε₂ of the transitions between bands is already over 1 at 0.3 eV, the lowest energy that is looked at, so no onset is given. A clear window, in which it stays under 1 just above the plasmon, is looked for only where the plasmon lies under 5 eV.", "At 633 nm, by axis, ε is −5.1 + 9.9i along a, −8.9 + 10i along b and −9.1 + 9.6i along c. Depending on the polarisation, it reflects 56% along a, 66% along b and 67% along c, a contrast of 11 points.", "Between 0.5 and 5 eV, a small sphere of it in water absorbs with its most prominent peak at 2.80 eV, where its cross-section for each volume is 78 μm² per μm³ and ε is −2.9 + 3.0i for the polarisation that absorbs most. The sphere's plasmon needs ε₁ near −3.5 and a small ε₂.", "From 3.81 eV to 4.24 eV, ε₁ is negative for one polarisation and positive for another, and that is the widest of several such stretches. But to count as hyperbolic it has to be larger in size than ε₂ in both, and no such range is 0.05 eV wide. Within that stretch it comes nearest at 4.08 eV, where ε is 0.29 + 4.6i along a, −0.39 + 4.7i along b and −0.39 + 3.9i along c."]}, "run_times": {"this_property": ["r²SCAN single point with independent-particle optics (16 atoms, 120 k-points, 60-point k-mesh for the optics, 309 bands, k·p interpolation between the k-points): 5.9 min on 4 vCPUs (Intel Xeon)."]}}